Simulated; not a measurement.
{"formula": "Li14P2O3N6", "space_group": "P-3", "property": "orbital make-up of the electronic states", "method": {"name": "r²SCAN, with Löwdin's projections of the states", "program": "our DFT code", "known_error": "In our tests on 61 crystals, our DFT code and VASP agreed within 0.05 eV on a centre and 1 point on a share nine times in ten, but another choice of orbitals often changes a share by 10 to 60% of itself, and typically moves a centre by 0.1 eV, or by 0.3 for an early metal's d and 0.7 for a metal's p."}, "notes": ["Our DFT code projects the states on free atoms' orbitals, made orthogonal by Löwdin's method, and our own script averages over energy, so counts and shares are approximate.", "A shell's centre is the mean energy of the middle 80% of its filled states, over all its element's atoms, and its marks are the means around their 10% and 90% points. Its count includes its share of the bonds, so a formally empty shell has one too.", "What a shell has below the lowest energy that is counted, as in the 2s bands of N, O and F, is left out, so its count can be short.", "Energies are from the valence-band top, and states are counted down to −12 eV. A shell may have gaps between its marks, so its centre is a mean and needn't be a level. Weight in a distant band can pull a mark far out, and the centre too.", "The shares of the highest filled and the lowest empty state are means over any states that are degenerate with them. Those within 0.3 eV can differ, since a flatter band nearby can outweigh that state.", "The remaining notes are on the crystal's structure and ground state.", "The gap in r²SCAN is typically 20 to 30% too narrow, by our tests."], "caution": "Some of these results are doubtful; see the notes after them.", "structure": {"cell": {"a": 5.633, "c": 7.966}, "sites": [["Li", "2c", 0, 0, 0.2503], ["Li", "6g", 0.0452, 0.3526, 0.0893], ["Li", "6g", 0.0809, 0.7035, 0.4087], ["P", "2d", "1/3", "2/3", 0.7274], ["O", "1a", 0, 0, 0], ["O", "2d", "1/3", "2/3", 0.9472], ["N", "6g", 0.0698, 0.694, 0.6748]], "relaxed_in": "r²SCAN", "starting_structure": "a calculated one from the Materials Project"}, "values": {"filled_shells": {"P 3p": {"electrons_per_atom": 1.3, "centre_eV": -4.91, "lower_mark_eV": -6.9, "upper_mark_eV": -2.7}, "O 2p": {"electrons_per_atom": 5.3, "centre_eV": -3.68, "lower_mark_eV": -6.4, "upper_mark_eV": -2.0}, "N 2p": {"electrons_per_atom": 4.7, "centre_eV": -2.07, "lower_mark_eV": -5.1, "upper_mark_eV": -0.4}}, "shares_within_0.3_eV_of_the_valence_band_top_percent": {"N 2p": 93, "O 2p": 1, "the rest": 5}, "shares_within_0.3_eV_of_the_conduction_band_bottom_percent": {"P 3p": 11, "N 2p": 6, "O 2p": 1, "the rest": 82}, "shares_of_the_highest_filled_state_percent": {"N 2p": 95, "O 2p": 1, "the rest": 4}, "shares_of_the_lowest_empty_state_percent": {"N 2p": 2, "P 3p": 1, "the rest": 97}}, "ground_state": {"method": "r²SCAN", "program": "our DFT code", "energy_above_hull_meV_per_atom": 0, "magnetic_order": "none"}, "notes_on_the_results": {"notes": ["The rest of the states lies in shells that aren't named, such as most elements' outer s, or in no orbital, as between the atoms. At the conduction-band bottom it is so large that the named shells are a poor description. Most metals' empty p shells aren't projected on, so their neighbours' counts and shares take in part of that weight."]}, "run_times": {"this_property": ["Our DFT code, r²SCAN single point with density of states (25 atoms, 100 k-points, 1,008-point k-mesh for the density of states): 18 s on 16 vCPUs (AMD EPYC)."]}}